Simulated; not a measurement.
{"formula": "MgCrO4·11H2O", "space_group": "P-1", "property": "relaxed structure and formation energy", "method": {"name": "r²SCAN+rVV10", "program": "dft", "known_error": "On molecular and organic crystals with hydrogen in our tests, none with a Hubbard U, it put 14 formation energies 0.1 eV per atom below their measured enthalpies, and made volumes 5% too small, on average. Its competing phases and elements may have used any of our builds. Put on one zero, their energies agreed within 0.13 meV per atom in nine of ten, but about one magnetic run in fifty ended in another state."}, "notes": ["The hull is built from a list of measured and predicted phases of these elements, in the same method. Most of those were relaxed by a learned potential and then loosely by DFT, which in a few left the potential's cell as it was.", "In our tests the cohesive energies of 22 transition metals missed by 0.4 eV per atom on average, and a compound carries its elements' errors in proportion.", "The formation energy leaves out zero-point energy, which matters with so much hydrogen.", "The cohesive energy is relative to free atoms, and not to free molecules.", "A label such as Mg1 counts that element's sites, in the structure's order.", "Our list of phases has no other structure of this formula, so none was compared.", "In a chromate or an alkali metal's vanadate, the gap in r²SCAN+rVV10 can be too wide, as four were by 15 to 23% in our tests."], "values": {"formation_energy_eV_per_atom": -1.262, "energy_above_hull_meV_per_atom": 3, "cohesive_energy_eV_per_atom": 3.82, "band_gap_eV": 3.44, "gap_is_direct": true, "least_direct_gap_eV": 3.44, "density_g_per_cm3": 1.61, "volume_Å3_per_atom": 8.93, "magnetic_order": "none", "dimensions_of_bonding": 0, "is_polar": false, "nearest_neighbours_Å": {"O–H": 0.97, "Cr–O": 1.63, "Mg–O": 2.03}, "neighbours": {"Mg1 and Mg2": "6 O at 2.03 to 2.08 Å [MgO₆ octahedron]", "Cr": "4 O (2 at 1.63 and 2 at 1.65 Å) [CrO₄ tetrahedron]", "O1, O5, O10, O12 and O14": "2 H at 0.98 to 0.99 Å (104 to 107° apart)", "O2, O3, O4, O6, O8 and O11": "2 H at 0.97 to 0.99 Å (105 to 109° apart) and 1 Mg at 2.03 to 2.08 Å", "O7, O9, O13 and O15": "1 Cr at 1.63 to 1.65 Å", "H1, H7, H9, H12, H14, H15, H16, H17, H18, H19 and H22": "1 O at 0.98 to 0.99 Å, facing 1 O at 1.68 to 1.74 Å (O–H···O 168 to 178°)", "H2, H3, H4, H5, H6, H8, H10, H11, H13, H20 and H21": "1 O at 0.97 to 0.98 Å, facing 1 O at 1.76 to 1.96 Å (O–H···O 151 to 178°)"}, "lowest_mixture_of_other_formulas": [{"formula": "MgCrO4·5H2O", "space_group": "P-1", "share_of_atoms": 0.538, "formation_energy_eV_per_atom": -1.434, "structure_is_from": "the Materials Project"}, {"formula": "H2O", "space_group": "R-3", "share_of_atoms": 0.462, "formation_energy_eV_per_atom": -1.067, "structure_is_from": "the Materials Project"}], "energy_above_that_mixture_meV_per_atom": 3}, "measured": ["Measured at 10 K: a = 6.772 Å, b = 6.917 Å, c = 17.410 Å, α = 88.21°, β = 89.43° and γ = 62.77° (Fortes et al., Acta Crystallographica C, 2013; COD 2018908). The relaxed volume is 3.9% smaller. In the measured cell, the relaxed fractional coordinates put every atom but H within 0.18 Å of its measured place, and every H within 0.29 Å. A measured place of H is often rough, above all where it was found with X-rays, which hardly see H and put it too near the atom that it is bonded to.", "Measured: volume 9.29 Å³/atom (10 K, diffraction)."], "structure": {"cell": {"a": 6.684, "b": 6.772, "c": 17.259, "alpha": 89.45, "beta": 89.57, "gamma": 63.06}, "sites": [["Mg", "1a", 0, 0, 0], ["Mg", "1b", 0, 0, 0.5], ["Cr", "2i", 0.4106, 0.3263, 0.2039], ["O", "2i", 0.0096, 0.0782, 0.7559], ["O", "2i", 0.0186, 0.267, 0.9501], ["O", "2i", 0.0444, 0.1087, 0.1067], ["O", "2i", 0.1401, 0.8967, 0.3924], ["O", "2i", 0.1559, 0.5561, 0.6828], ["O", "2i", 0.2176, 0.1307, 0.5137], ["O", "2i", 0.2114, 0.4697, 0.267], ["O", "2i", 0.2369, 0.701, 0.5466], ["O", "2i", 0.3042, 0.3445, 0.1177], ["O", "2i", 0.3298, 0.3963, 0.4226], ["O", "2i", 0.3443, 0.8214, 0.994], ["O", "2i", 0.3923, 0.2452, 0.8811], ["O", "2i", 0.404, 0.5804, 0.7987], ["O", "2i", 0.4469, 0.1479, 0.6375], ["O", "2i", 0.4632, 0.937, 0.7696], ["H", "2i", 0.0154, 0.5615, 0.7031], ["H", "2i", 0.0411, 0.0428, 0.157], ["H", "2i", 0.0623, 0.7595, 0.2437], ["H", "2i", 0.0673, 0.9251, 0.3416], ["H", "2i", 0.1081, 0.597, 0.0671], ["H", "2i", 0.1256, 0.1961, 0.1115], ["H", "2i", 0.1527, 0.2659, 0.926], ["H", "2i", 0.1709, 0.031, 0.7614], ["H", "2i", 0.1885, 0.6557, 0.5948], ["H", "2i", 0.2551, 0.2156, 0.4751], ["H", "2i", 0.2596, 0.5326, 0.4525], ["H", "2i", 0.2313, 0.5857, 0.7267], ["H", "2i", 0.2855, 0.438, 0.3685], ["H", "2i", 0.3063, 0.1224, 0.56], ["H", "2i", 0.2929, 0.879, 0.3825], ["H", "2i", 0.341, 0.2977, 0.6555], ["H", "2i", 0.3892, 0.3753, 0.8544], ["H", "2i", 0.3904, 0.6787, 0.5575], ["H", "2i", 0.4337, 0.8088, 0.0405], ["H", "2i", 0.4338, 0.1307, 0.8414], ["H", "2i", 0.4516, 0.7585, 0.9521], ["H", "2i", 0.4654, 0.0521, 0.6829]], "relaxed_in": "r²SCAN+rVV10", "before_relaxation": {"source": "a measured one from the Crystallography Open Database", "space_group": "P-1", "cell": {"a": 6.772, "b": 6.917, "c": 17.41, "alpha": 88.21, "beta": 89.43, "gamma": 62.77}, "sites": [["Mg", "1a", 0, 0, 0], ["Mg", "1b", 0, 0, 0.5], ["Cr", "2i", 0.4078, 0.32, 0.2017], ["O", "2i", 0.0036, 0.0875, 0.7533], ["O", "2i", 0.0163, 0.264, 0.9491], ["O", "2i", 0.0464, 0.1017, 0.1056], ["O", "2i", 0.1484, 0.8967, 0.3948], ["O", "2i", 0.1662, 0.5584, 0.6865], ["O", "2i", 0.1934, 0.1528, 0.5143], ["O", "2i", 0.2081, 0.4569, 0.2643], ["O", "2i", 0.2436, 0.719, 0.5515], ["O", "2i", 0.3001, 0.3376, 0.116], ["O", "2i", 0.3116, 0.4086, 0.4191], ["O", "2i", 0.3409, 0.8249, 0.9936], ["O", "2i", 0.393, 0.241, 0.8813], ["O", "2i", 0.4162, 0.5785, 0.8025], ["O", "2i", 0.4392, 0.151, 0.6369], ["O", "2i", 0.4576, 0.9398, 0.7702], ["H", "2i", 0.026, 0.5697, 0.707], ["H", "2i", 0.0425, 0.0365, 0.1555], ["H", "2i", 0.0639, 0.7553, 0.2448], ["H", "2i", 0.078, 0.9202, 0.3443], ["H", "2i", 0.1062, 0.5998, 0.0673], ["H", "2i", 0.1223, 0.1903, 0.1096], ["H", "2i", 0.1488, 0.2622, 0.926], ["H", "2i", 0.1629, 0.0362, 0.7589], ["H", "2i", 0.2017, 0.6659, 0.5988], ["H", "2i", 0.2281, 0.2393, 0.4766], ["H", "2i", 0.2406, 0.553, 0.438], ["H", "2i", 0.2421, 0.5832, 0.7294], ["H", "2i", 0.2786, 0.4262, 0.3644], ["H", "2i", 0.2856, 0.137, 0.5591], ["H", "2i", 0.2979, 0.8816, 0.385], ["H", "2i", 0.3427, 0.2973, 0.6554], ["H", "2i", 0.3961, 0.3656, 0.8548], ["H", "2i", 0.3985, 0.6844, 0.5589], ["H", "2i", 0.4314, 0.814, 0.0386], ["H", "2i", 0.433, 0.129, 0.8424], ["H", "2i", 0.4442, 0.7618, 0.9522], ["H", "2i", 0.4589, 0.0546, 0.6821]]}}, "notes_on_the_results": {"notes": ["DFT reaches this structure both by itself and after a learned potential has taken the relaxation's first steps. No distortion of lower symmetry was looked for, except any that an order of spins or orbitals brings, so the crystal may be unstable against one.", "The strongest bonds, judged by their lengths, form separate MgO₆H₁₂, CrO₄ and H₂O groups, and the shortest contact between those is O–H at 1.68 Å. Between atoms other than H it is O–O at 2.65 Å.", "The formation energy is relative to hcp Mg, antiferromagnetic bcc Cr, O₂ molecules and H₂ molecules.", "The relaxed crystal is itself among the listed phases, one from the Materials Project, and the Materials Project or the COD lists a sample in its space group.", "No moments survive from a start with parallel spins.", "The band gap is direct, at the zone-boundary point k = (0.5, 0.5, 0.5). Here k is in the reciprocal axes of the conventional cell."]}, "run_times": {"relaxation_and_ground_state": ["r²SCAN+rVV10 single point, 2 runs (78 atoms, spin-polarised): 28 s (24 k-points) and 38 s (16 k-points) on 16 vCPUs (Intel Xeon).", "r²SCAN+rVV10 relaxation, 3 runs (78 atoms): from 45 s (12 k-points, 9 steps) to 1.7 min (24 k-points, 12 steps) on 16 vCPUs (Intel Xeon), summing to 3.7 min.", "r²SCAN+rVV10 single point with band energies, 2 runs (78 atoms, 16 k-points): 14 s (bands at 7 k-points) and 18 s (bands at 55 k-points) on 16 vCPUs.", "Together these used 85 vCPU-minutes."]}}